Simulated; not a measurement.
{"formula": "CoInSn4", "space_group": "C2/c", "property": "orbital make-up of the electronic states", "method": {"name": "r²SCAN, with Löwdin's projections of the states", "program": "our DFT code", "known_error": "In our tests on 61 crystals, our DFT code and VASP agreed within 0.05 eV on a centre and 1 point on a share nine times in ten, but another choice of orbitals often changes a share by 10 to 60% of itself, and typically moves a centre by 0.1 eV, or by 0.3 for an early metal's d and 0.7 for a metal's p."}, "notes": ["Our DFT code projects the states on free atoms' orbitals, made orthogonal by Löwdin's method, and our own script averages over energy, so counts and shares are approximate.", "A shell's centre is the mean energy of the middle 80% of its filled states, over all its element's atoms, and its marks are the means around their 10% and 90% points. Its count includes its share of the bonds, so a formally empty shell has one too.", "Energies are from the Fermi level, and states are counted down to −12 eV, or −17 for In 5s, In 5p, Sn 5s and Sn 5p. A shell may have gaps between its marks, so its centre is a mean and needn't be a level. Weight in a distant band can pull a mark far out, and the centre too.", "Densities of states are of both spins, and are converged to about 5%, except beside narrow peaks and in dips. Those at the Fermi level are averaged over about 0.1 eV, so beside a steep edge they take in its tail.", "The rest of the states lies in shells that aren't named, such as most elements' outer s, or in no orbital, as between the atoms. Most metals' empty p shells aren't projected on, so their neighbours' counts and shares take in part of that weight.", "These states are calculated without spin–orbit coupling, which would split In 5p and Sn 5p.", "The remaining notes are on the crystal's structure and ground state.", "r²SCAN puts the magnetic metals Cr, Fe and Co too low in energy beside many of their compounds, so one that has been made can seem unstable, most of all where that element is among its competing phases. r²SCAN puts grey tin, the reference for Sn, about 0.1 eV per atom too far below white tin, the metal (against the real difference in Mehl et al., arXiv:2010.07168). So a metal's formation energy can be about 0.1 eV too high for each Sn atom, as our fit to measured intermetallics also finds, with a wide scatter. That changes its energy above the hull only where elemental Sn is a competing phase.", "r²SCAN can give a metal moments that are too large, or that the real one lacks, and can choose the wrong order."], "caution": "The crystal's structure or ground state is in some doubt; see the notes after the results.", "structure": {"cell": {"a": 9.54, "b": 10.334, "c": 5.79, "beta": 92.28}, "sites": [["Co", "4e", 0, 0.0063, 0.25], ["In", "4e", 0, 0.5499, 0.25], ["Sn", "8f", 0.0973, 0.199, 0.0017], ["Sn", "8f", 0.2181, 0.0957, 0.5209]], "relaxed_in": "r²SCAN", "starting_structure": "a calculated one from the Alexandria database"}, "values": {"filled_shells": {"Co 3d": {"electrons_per_atom": 8.0, "centre_eV": -1.89, "lower_mark_eV": -3.6, "upper_mark_eV": -0.7}, "In 5s": {"electrons_per_atom": 1.3, "centre_eV": -4.82, "lower_mark_eV": -8.6, "upper_mark_eV": -0.9}, "In 5p": {"electrons_per_atom": 1.8, "centre_eV": -4.04, "lower_mark_eV": -9.0, "upper_mark_eV": -0.8}, "Sn 5s": {"electrons_per_atom": 1.6, "centre_eV": -6.91, "lower_mark_eV": -10.1, "upper_mark_eV": -2.0}, "Sn 5p": {"electrons_per_atom": 2.4, "centre_eV": -3.41, "lower_mark_eV": -8.3, "upper_mark_eV": -0.8}}, "states_at_the_fermi_level_per_eV_per_atom": 0.42, "mean_states_per_eV_per_atom_in_ranges_from_the_fermi_level": {"−1.5 to 0 eV": 0.69, "−0.3 to 0 eV": 0.46, "0 to 0.3 eV": 0.44, "0 to 1.5 eV": 0.5}, "shares_at_the_fermi_level_percent": {"Sn 5p": 44, "Co 3d": 27, "Sn 5s": 13, "In 5p": 9, "In 5s": 5, "the rest": 3}, "states_at_the_fermi_level_per_eV_per_atom_of_its_element": {"Co 3d": 0.67, "In 5s": 0.12, "In 5p": 0.22, "Sn 5s": 0.079, "Sn 5p": 0.28}}, "ground_state": {"method": "r²SCAN", "program": "our DFT code", "energy_above_hull_meV_per_atom": 119, "magnetic_order": "ferromagnetic", "kind_of_order_is_decided_in_this_method": false}, "notes_on_the_results": {"notes": ["Within 1.5 eV of the Fermi level the density of states, per eV and atom and averaged over about 0.1 eV, is highest (1.00) at −0.95 eV. Within 1.5 eV of the Fermi level it is lowest (0.42) at the Fermi level.", "The remaining notes are on the crystal's structure and ground state.", "The magnetic order is undecided, since the lowest states are too close to rank with confidence."]}, "run_times": {"this_property": ["Our DFT code, r²SCAN single point with density of states (12 atoms, 150 k-points, 1,200-point k-mesh for the density of states, spin-polarised): 2.1 min on 16 vCPUs (AMD EPYC)."]}}